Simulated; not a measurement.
{"film": "amorphous In–Ga–Zn oxide (In:Ga:Zn = 1:1:4)", "defect": "one added H", "method": "Plane-wave PAW DFT in VASP 6.6.1, with the potentials In_d, Ga_d_GW, Zn, O and H, at 450 eV, in a periodic amorphous cell of about 72 metal atoms, made self-consistent at the one k-point (¼, ¼, ¼). Each run begins with a rough one in PBEsol, which in a charged cell gives a BRMIX warning, as it starts from neutral atoms. Every run is a single point at a structure that r²SCAN relaxed in our DFT code, in a cell that a learned potential had quenched. A defect's structure is a minimum from a search about one site. It needn't be the lowest there, nor its charge the stable one. The cell has one defect for about 100 O, and a uniform background cancels any charge. Its O are matched to the perfect film's by the least movement, which also names any vacant site, and a distance from the defect is from the nearest of that site and its H. r²SCAN and LAK are meta-GGAs, and HSE06 is a screened hybrid. A hyperfine coupling, as ESR or ENDOR sees it, is between the cell's one unpaired electron and a nucleus, with the atoms at rest, scalar relativity and no spin–orbit coupling. It has an isotropic (Fermi contact) part and a dipolar one, and its principal values include both. The core's polarisation is included for O, and left out for the metals. The nuclear g-factors are 5.586 for ¹H, −0.758 for ¹⁷O, 1.231 for ¹¹⁵In, 1.344 for ⁶⁹Ga and 0.350 for ⁶⁷Zn, from PySCF's table. An atom's spin is that within its own sphere, so the atoms' spins add up to less than one, and H's small sphere holds only about 37% of a neutral H atom's. The spread is the share of the atoms over which the spin lies, by the participation ratio of their spins' sizes. The pattern's standard deviation is that in field of all the ESR lines together, resolved splittings included, from the couplings of all the cell's In, Ga and H, taken as those isotopes, over all directions, at a g of 2 and in a much greater field. It isn't one line's width, and where one nucleus gives most of it, ESR may see separate lines. In, Ga and Zn count as bonded to O within 2.65, 2.35 and 2.5 Å, and to H within 2.45, 2.2 and 2.25, and H to O within 1.3.", "film's_making": "The film is modelled by 6 cubic, periodic and stoichiometric cells of 156 atoms, with no surface and no hydrogen of their own. A learned potential cooled each from a melt, at 10 K/ps from 1,900 to 700 K, at no pressure. 2 more of this film's cells were dropped for beginning to crystallise. r²SCAN relaxed the cells to zero pressure, though a cube keeps a shear stress of about 1 GPa, and aged them: it put a vacancy (neutral, and +2) or a proton at each O, or a hydride beside each metal atom, relaxed, undid that and relaxed again, and kept any form that was over 0.04 eV lower with no O–O or metal–metal bond. A wider search can still find lower ones. A sputtered or ALD film isn't made so, and its structure may differ.", "known_errors": "Such a form is almost never the stable one, and many sites have none. Of about 2,100, 99% lay over the mean of the two neighbouring charges in HSE06, and a neutral H atom by 1.7 to 3.2 eV. In eight small radicals in r²SCAN, each element's largest principal values were on average within 3% of those of PySCF with all electrons. In another, whose spin lies in a p orbital of O, r²SCAN's isotropic part there was 50% too large, and HSE06's 4%. At a Zn with spin in its d shell, the core's term that is left out can exceed the isotropic coupling. In six defects' cells in r²SCAN, four k-points moved the largest isotropic coupling by at most 3%, though in three the gap closed, so a larger cell, which wasn't tried, might not hold the electron so. LAK's and HSE06's values are at r²SCAN's structure, and would differ at their own. No second code has repeated a film.", "lab_check": "Against the largest principal values at ten nuclei, of interstitial Zn in ZnSe, H in CaF₂, muonium in MgO and the radicals ZnH, GaO and InO, HSE06's median miss was 5%, with eight within 30%, which passes our bars of 15% and three quarters. r²SCAN's was 5%, and LAK's 6%. But the only Ga and In among them, in GaO and InO, were 46 and 68% too small in HSE06, 30 and 44% in r²SCAN, and 10 and 12% in LAK. We found no measured coupling of a vacancy, or in a film.", "series": "Hyperfine couplings: added H atoms in amorphous In–Ga–Zn oxide (In:Ga:Zn = 1:1:4)", "cell": {"name": "cell 3, site 145", "atoms_with_no_defect": "In12 Ga12 Zn48 O84", "side_Å": 12.46, "film's_density_g/cm³": 5.7}, "charge": "0", "hydrogen_is": "H on metal", "about_this_form": ["This form is a minimum in r²SCAN, but not in HSE06. Relaxing it in HSE06 in our DFT code led to another structure, with a move of 1.5 Å and a formation energy about 2.9 eV lower, whose highest electron lies in the conduction band. All values here, HSE06's included, are at r²SCAN's structure."], "electrons": "one fewer than O²⁻, OH⁻, H⁻ and H₂ need, as with a neutral H atom or a hole on O", "spin's_spread": {"r²SCAN": 0.047, "LAK": 0.046, "HSE06": 0.039}, "atom_with_the_most_spin_in_its_sphere": {"r²SCAN": "H 156", "LAK": "H 156", "HSE06": "H 156"}, "nuclei,_which_are_any_H_and_the_atoms_with_the_most_spin_or_contact_density": [{"nucleus": "¹H of atom 156", "neighbours_(and_how_many_O_each_metal_has)": "Zn at 1.78 Å (4 O), Zn at 1.79 Å (3 O); nearest O at 2.38 and 2.42 Å", "spin_in_s,_p_and_d": {"r²SCAN": "0.177 0.000 0.000", "LAK": "0.176 0.000 0.000", "HSE06": "0.207 0.000 0.000"}, "isotropic_coupling_MHz": {"HSE06": 789}, "principal_values_MHz": {"HSE06": [786, 789, 791]}}, {"nucleus": "¹⁷O of atom 134", "neighbours_(and_how_many_O_each_metal_has)": "Zn at 1.90 Å (4 O), Zn at 2.05 Å (5 O), In at 2.11 Å (5 O)", "from_the_defect_Å": 2.38, "in_the_perfect_film": "Zn at 1.84 Å (4 O), Zn at 1.97 Å (4 O), In at 2.05 Å (5 O)", "moved_from_there_Å": 0.83, "spin_in_s,_p_and_d": {"r²SCAN": "0.005 0.159 0.000", "LAK": "0.005 0.166 0.000", "HSE06": "0.006 0.174 0.000"}, "isotropic_coupling_MHz": {"HSE06": -35}, "principal_values_MHz": {"HSE06": [-2, -3, -100]}}, {"nucleus": "¹⁷O of atom 154", "neighbours_(and_how_many_O_each_metal_has)": "Zn at 1.93 Å (4 O), Zn at 1.93 Å (4 O), Zn at 1.94 Å (3 O)", "from_the_defect_Å": 2.42, "in_the_perfect_film": "Zn at 1.94 Å (4 O), Zn at 1.94 Å (4 O), Zn at 1.94 Å (4 O), Zn at 2.27 Å (5 O)", "moved_from_there_Å": 0.16, "spin_in_s,_p_and_d": {"r²SCAN": "0.005 0.144 0.000", "LAK": "0.006 0.153 0.000", "HSE06": "0.005 0.144 0.000"}, "isotropic_coupling_MHz": {"HSE06": -33.9}, "principal_values_MHz": {"HSE06": [-6.5, -6.7, -88.6]}}, {"nucleus": "⁶⁷Zn of atom 49", "neighbours": "O at 1.90, 1.97, 2.05 and 2.06 Å; H at 1.78 Å; nearest metal Zn at 2.96 Å", "from_the_defect_Å": 1.78, "in_the_perfect_film": "O at 1.84, 1.95, 2.00 and 2.02 Å; nearest metal Ga at 3.01 Å", "moved_from_there_Å": 0.17, "spin_in_s,_p_and_d": {"r²SCAN": "-0.012 0.001 0.075", "LAK": "-0.013 -0.001 0.079", "HSE06": "-0.013 0.003 0.066"}, "isotropic_coupling_MHz": {"HSE06": -62.0}, "principal_values_MHz": {"HSE06": [-47.4, -61.1, -77.4]}}, {"nucleus": "⁶⁷Zn of atom 42", "neighbours": "O at 1.94, 1.96 and 1.98 Å; H at 1.79 Å; nearest metal Zn at 2.81 Å", "from_the_defect_Å": 1.79, "in_the_perfect_film": "O at 1.94, 1.97, 1.99 and 2.02 Å; nearest metal Zn at 2.80 Å", "moved_from_there_Å": 0.14, "spin_in_s,_p_and_d": {"r²SCAN": "-0.007 0.008 0.041", "LAK": "-0.008 0.006 0.042", "HSE06": "-0.008 0.009 0.036"}, "isotropic_coupling_MHz": {"HSE06": -38.4}, "principal_values_MHz": {"HSE06": [-26.9, -40.2, -48.2]}}, {"nucleus": "¹¹⁵In of atom 7", "neighbours": "O at 2.09, 2.11, 2.12, 2.13 and 2.21 Å; nearest metal Zn at 2.98 Å", "from_the_defect_Å": 3.13, "in_the_perfect_film": "O at 2.05, 2.10, 2.12, 2.14 and 2.23 Å; nearest metal Zn at 2.95 Å", "moved_from_there_Å": 0.09, "spin_in_s,_p_and_d": {"r²SCAN": "-0.002 -0.002 0.000", "LAK": "-0.002 -0.002 0.000", "HSE06": "-0.002 -0.002 -0.001"}, "isotropic_coupling_MHz": {"HSE06": -55.2}, "principal_values_MHz": {"HSE06": [-53.8, -54.3, -57.6]}}, {"nucleus": "⁶⁷Zn of atom 58", "neighbours": "O at 1.90, 1.93, 1.96 and 2.07 Å; nearest metal Zn at 3.05 Å", "from_the_defect_Å": 3.33, "in_the_perfect_film": "O at 1.90, 1.94, 1.97 and 2.07 Å; nearest metal Zn at 3.06 Å", "moved_from_there_Å": 0.03, "spin_in_s,_p_and_d": {"r²SCAN": "-0.001 -0.001 0.003", "LAK": "-0.001 -0.001 0.003", "HSE06": "-0.001 -0.001 0.002"}, "isotropic_coupling_MHz": {"HSE06": -4.3}, "principal_values_MHz": {"HSE06": [-3.8, -4.3, -4.7]}}], "ESR_pattern's_standard_deviation_mT": {"whole": {"r²SCAN": 13.4, "LAK": 13.8, "HSE06": 15.2}, "without_the_nucleus_that_adds_most": {"r²SCAN": 5.5, "LAK": 6.7, "HSE06": 5.8}}, "run_times": ["r²SCAN single point with spin, and hyperfine couplings, in VASP (157 atoms): 1,499 s on 16 vCPUs (Intel Xeon).", "LAK single point with spin, and hyperfine couplings, in VASP (157 atoms): 1,649 s on 16 vCPUs (AMD EPYC).", "HSE06 single point with spin, and hyperfine couplings, in VASP (157 atoms): 3,514 s on 32 vCPUs (Intel Xeon)."]}